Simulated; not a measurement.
{"formula": "Tl3PS4", "space_group": "Pnma", "property": "relaxed structure and ground state", "method": {"name": "BLYP", "program": "dft", "in_general": "The crystal is relaxed with density functional theory in a plane-wave PAW code, using BLYP, a GGA functional, with spin. DFT starts from a learned potential's guess (PET-MAD or PET-OMat) where that lies near the starting structure, and from the starting structure too where the guess goes far. A few collinear magnetic orders are tried wherever a moment survives, and the relaxation keeps the starting symmetry unless such an order lowers it. All this is at 0 K, for perfectly ordered crystals, without zero-point energy, spin–orbit coupling, a Hubbard U or long-range dispersion forces.", "caveats": ["Spin–orbit coupling, which is left out, may narrow this gap. In our tests on 202 insulators with thallium, pooled over methods from PBE and r²SCAN to hybrids and G₀W₀, it took 0.15 eV off the gap in the median, and up to 1.0."]}, "values": {"volume_Å3_per_atom": 34.52, "density_g_per_cm3": 4.64, "formation_energy_eV_per_atom": -0.477, "band_gap_eV": 2.43, "least_direct_gap_eV": 2.43, "magnetic_order": "none"}, "structure": {"cell": {"a": 9.781, "b": 11.824, "c": 9.55}, "sites": [["Tl", "4c", 0.0604, 0.25, 0.1149], ["Tl", "8d", 0.089, 0.566, 0.3023], ["P", "4c", 0.2058, 0.25, 0.531], ["S", "4c", 0.0101, 0.25, 0.4473], ["S", "4c", 0.1847, 0.25, 0.751], ["S", "8d", 0.1858, 0.606, 0.9709]], "relaxed_in": "BLYP", "starting_structure": "a measured one from the Crystallography Open Database", "before_relaxation": {"space_group": "Pnma", "cell": {"a": 8.733, "b": 10.849, "c": 8.959}, "sites": [["Tl", "4c", 0.1219, 0.25, 0.1115], ["Tl", "8d", 0.0551, 0.5488, 0.3029], ["P", "4c", 0.224, 0.25, 0.527], ["S", "4c", 0.011, 0.25, 0.438], ["S", "4c", 0.202, 0.25, 0.755], ["S", "8d", 0.16, 0.5964, 0.965]]}}, "measured": ["Measured at an unlisted temperature: a = 8.733 Å, b = 10.849 Å and c = 8.959 Å (Bulletin de la Societe Chimique de France, page 429, 1981; COD 1530880). The relaxed volume is 30.1% larger. In the measured cell, the relaxed fractional coordinates put the farthest atom 0.54 Å from its measured place. One P atom's 4 nearest S in the measured crystal lie at a mean of 2.03 Å, and in the relaxed one the same atoms lie at a mean of 2.09 Å. Either the calculation or the measurement may be at fault, since published coordinates are often much less sure than the cell."], "notes_on_the_results": {"notes": ["Relaxed Tl₃PS₄: space group Pnma, 32 atoms in the primitive cell, 34.52 Å³ per atom, 4.64 g/cm³", "Neighbours: Tl1 has 3 S (2 at 3.06 and 1 at 3.21 Å) [TlS₃, with angles of 68 and 98°; 1 more S at 3.68 Å]. Tl2 has 5 S at 3.14 to 3.49 Å [1 more S at 4.06 Å]. P has 4 S (1 at 2.07, 2 at 2.09 and 1 at 2.11 Å). S1 has 1 P at 2.07 Å and 3 Tl (1 at 3.21 and 2 at 3.37 Å). S2 has 1 P at 2.11 Å and 4 Tl (2 at 3.14 and 2 at 3.49 Å). S3 has 1 P at 2.09 Å and 3 Tl (1 at 3.06, 1 at 3.34 and 1 at 3.40 Å).", "DFT ends in this structure from a learned potential's guess, which lay near the starting structure.", "Formation energy: −0.477 eV per atom, from hcp Tl (space group P6_3/mmc), black P (space group Cmce; measured enthalpies usually start from red P or else from white P, which lies higher) and orthorhombic S₈ (space group Fddd).", "Magnetism: no moments survive from a start with parallel spins.", "Band gap (BLYP): 2.43 eV, direct, at Γ. The conduction bands are as low at the zone-boundary point k = (0, 0.5, 0), to within 0.01 eV. Spin–orbit coupling, which is left out, may narrow this gap. In our tests on 202 insulators with thallium, pooled over methods from PBE and r²SCAN to hybrids and G₀W₀, it took 0.15 eV off the gap in the median, and up to 1.0. Here k is in the reciprocal axes of the conventional cell."]}, "run_times": {"this_calculation": ["The learned potential PET-MAD, first guess at the structure, which DFT may not use (32 atoms): 10 s on 4 vCPUs (Intel Xeon).", "BLYP single point (32 atoms, 3×3×3 k-mesh, spin-polarised): 22 s on 16 vCPUs (Intel Xeon).", "BLYP relaxation, 3 runs (32 atoms): from 7 s (8 k-points, 2 steps) to 22 s (3×3×3 k-mesh, 10 steps) on 16 vCPUs (AMD EPYC), summing to 44 s.", "BLYP single point with band energies, 2 runs (32 atoms, 8 k-points): 19 s (bands at 46 k-points) and 26 s (bands at 29 k-points) on 16 vCPUs.", "Together these used 30 vCPU-minutes."]}}